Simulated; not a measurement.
{"material": "amorphous Al₀.₆Si₀.₄N₁.₁₃ on GaN", "family": "amorphous insulators on GaN and silicon carbide", "design": {"channel": "GaN", "host": "Al", "guest": "Si", "share": 0.4, "nitrogen": 1}, "what": "one cell of amorphous Al₀.₆Si₀.₄N₁.₁₃", "formula": "Al40N76Si27", "method": "Quenched from the melt with the learned potential PET-MAD, which also gave the vibrations, and relaxed with its cell in r²SCAN (our DFT code). The gap with vibrations is from one snapshot, so its difference from the gap at rest is noisy. A gap is at Γ. It passes over one filled level for every 20 anions, and up to as many empty ones that are spread over fewer than ten atoms. The optical permittivity is from r²SCAN in VASP.", "check_against_measurements": {"summary": "Barriers for holes were compared with 18 photoemission values from three groups, mostly of simple oxides on GaN. A change of insulator within one group's values was 0.63 eV off, against 1.03 eV for predicting no change, but among the metal oxides alone it was hardly better than predicting no change. Barriers for electrons failed the same check (1.6 eV off, no better than no change), and oxynitrides, the interface's own dipole and the other properties are unchecked.", "properties": {"barrier for holes": {"bar": "missed, with an error in a change of 0.63 eV, where 0.5 was allowed and predicting no change gives 1.03", "least_change_taken_as_resolved": "0.65 eV"}}, "failed": {"barrier for electrons": "an error in a change of 1.63 eV, against a bar of 0.50 and 1.60 for predicting no change"}}, "known_limit": "Against 12 measured cases on GaN and SiC, ten of this method's conduction edges were within about 0.8 eV, as often high as low. MgO's was about 3 eV too low, and that of an oxide of Al and Ti 1.5 eV too high. So a change in the barrier for electrons between insulators was no better than predicting none.", "caveats": ["By our own rule, a cell is partly crystallised if its cations' strongest Bragg peak is over half a perfect crystal's. Glassy ones have 0.15 to 0.4 of it, and some lie between.", "The hybrid's gaps of these glasses can miss those of real films by about 2 eV either way. Silica's is 9.9 eV against a measured 8.9 (Afanas'ev and Stesmans, 2000), and MgO's barriers on GaN are 2.3 eV for holes and 0.1 for electrons, against a measured 1.2 and 2.8 (Supardan and colleagues, 2019)."], "quench_ps": 13.8, "partly_crystallised": false, "density_g_cm3": 2.874, "optical_permittivity_zz": 4.051, "gap_ev": {"r2scan": 2.851, "hse06": 3.677, "dielectric_dependent_pbe0": 4.392, "dielectric_dependent_pbe0_with_vibrations": 4.034}, "cations": {"Al": {"anions_around": 4.075, "median_bond_angstrom": 1.898}, "Si": {"anions_around": 3.926, "median_bond_angstrom": 1.741}}, "largest_force_left_ev_angstrom": 0.037, "structure_from_learned_potential": {"lattice_angstrom": [[11.898, 0.0, 0.0], [0.0, 11.898, 0.0], [0.0, 0.0, 11.898]], "sites_fractional": [["N", 0.7713, 0.1232, 0.6739], ["N", 0.8101, 0.5504, 0.9141], ["Si", 0.4352, 0.421, 0.5461], ["Al", 0.0848, 0.4141, 0.099], ["N", 0.2882, 0.6916, 0.4367], ["N", 0.4722, 0.0036, 0.0739], ["Si", 0.0888, 0.4245, 0.8569], ["Al", 0.3448, 0.5537, 0.3671], ["N", 0.4198, 0.9617, 0.7948], ["Al", 0.9131, 0.0633, 0.6387], ["N", 0.6878, 0.8905, 0.4456], ["Si", 0.4738, 0.8826, 0.674], ["N", 0.4152, 0.2301, 0.0051], ["Al", 0.5735, 0.0011, 0.4701], ["N", 0.7339, 0.801, 0.7696], ["Al", 0.9089, 0.7396, 0.3522], ["Al", 0.3029, 0.5698, 0.1148], ["Si", 0.8645, 0.8234, 0.1217], ["Si", 0.4671, 0.4707, 0.7541], ["N", 0.1458, 0.0307, 0.1847], ["N", 0.818, 0.717, 0.4777], ["Al", 0.5071, 0.5192, 0.1718], ["Al", 0.1227, 0.1555, 0.6371], ["N", 0.6163, 0.4345, 0.2364], ["N", 0.0139, 0.1104, 0.7461], ["N", 0.5395, 0.794, 0.9454], ["Al", 0.2548, 0.8211, 0.3466], ["N", 0.4155, 0.3813, 0.8522], ["Al", 0.6672, 0.5262, 0.9595], ["N", 0.0202, 0.361, 0.2332], ["Al", 0.3984, 0.1794, 0.6049], ["N", 0.5767, 0.9824, 0.6311], ["N", 0.1116, 0.8143, 0.5513], ["Si", 0.5914, 0.395, 0.3719], ["N", 0.0528, 0.1014, 0.9618], ["Al", 0.6539, 0.1676, 0.2712], ["N", 0.4735, 0.4707, 0.4193], ["Al", 0.0577, 0.9804, 0.831], ["N", 0.1046, 0.2829, 0.8645], ["Al", 0.8571, 0.4286, 0.8285], ["Al", 0.3116, 0.996, 0.5214], ["Al", 0.5433, 0.0673, 0.7603], ["Si", 0.6842, 0.8769, 0.2986], ["Al", 0.0413, 0.7946, 0.9561], ["Al", 0.2169, 0.8233, 0.6714], ["N", 0.7056, 0.5949, 0.6262], ["N", 0.2767, 0.142, 0.8711], ["N", 0.7749, 0.2689, 0.2093], ["Al", 0.2218, 0.3261, 0.4541], ["N", 0.0154, 0.4534, 0.9763], ["N", 0.1693, 0.7819, 0.2241], ["Al", 0.4991, 0.9415, 0.9313], ["Si", 0.6747, 0.452, 0.6139], ["Al", 0.8363, 0.8745, 0.4942], ["Al", 0.4797, 0.3748, 0.9924], ["N", 0.9789, 0.1529, 0.2682], ["N", 0.952, 0.8696, 0.8511], ["Si", 0.2237, 0.6366, 0.8759], ["Si", 0.4972, 0.9415, 0.2017], ["N", 0.2577, 0.6926, 0.745], ["N", 0.3659, 0.2961, 0.51], ["Al", 0.7166, 0.9661, 0.7081], ["N", 0.3314, 0.6471, 0.9749], ["Si", 0.3928, 0.2376, 0.8573], ["Si", 0.2874, 0.0297, 0.7746], ["Si", 0.7832, 0.2439, 0.7412], ["Al", 0.9867, 0.9957, 0.2633], ["N", 0.2064, 0.4999, 0.8193], ["N", 0.9414, 0.9471, 0.124], ["N", 0.5318, 0.7529, 0.6475], ["N", 0.1023, 0.2944, 0.5585], ["N", 0.6999, 0.4252, 0.4704], ["Si", 0.2446, 0.5588, 0.6893], ["N", 0.3686, 0.8861, 0.2469], ["Si", 0.6615, 0.3318, 0.1387], ["N", 0.2182, 0.4623, 0.3863], ["Al", 0.2309, 0.8889, 0.1376], ["Al", 0.0385, 0.6127, 0.7405], ["N", 0.1447, 0.8953, 0.0075], ["N", 0.5208, 0.7224, 0.423], ["N", 0.9937, 0.457, 0.7531], ["Si", 0.0994, 0.2267, 0.226], ["N", 0.6055, 0.0108, 0.29], ["Al", 0.6461, 0.7343, 0.5067], ["N", 0.8057, 0.8089, 0.2543], ["N", 0.2697, 0.0969, 0.6403], ["N", 0.3545, 0.8669, 0.5926], ["Si", 0.1702, 0.1942, 0.9555], ["N", 0.3853, 0.4324, 0.1074], ["N", 0.5895, 0.2062, 0.1407], ["N", 0.5405, 0.579, 0.8314], ["N", 0.149, 0.5494, 0.1577], ["N", 0.1861, 0.9337, 0.7712], ["N", 0.0274, 0.6373, 0.3318], ["N", 0.3681, 0.5085, 0.6436], ["N", 0.858, 0.9194, 0.6391], ["N", 0.5822, 0.2504, 0.3807], ["Al", 0.9454, 0.5913, 0.9793], ["N", 0.7575, 0.8095, 0.0322], ["Si", 0.8364, 0.4006, 0.4689], ["N", 0.374, 0.1698, 0.2296], ["Al", 0.0961, 0.493, 0.3041], ["Al", 0.1378, 0.6704, 0.4851], ["Si", 0.0636, 0.9971, 0.0662], ["N", 0.032, 0.0691, 0.5281], ["N", 0.6326, 0.3872, 0.0095], ["N", 0.1284, 0.5649, 0.6041], ["N", 0.1757, 0.2113, 0.3493], ["Al", 0.4638, 0.7415, 0.286], ["N", 0.0777, 0.6628, 0.8908], ["N", 0.4339, 0.0784, 0.473], ["N", 0.5661, 0.6094, 0.0539], ["N", 0.466, 0.192, 0.7434], ["N", 0.2094, 0.9649, 0.4073], ["Si", 0.4769, 0.6614, 0.9441], ["Al", 0.2486, 0.0775, 0.2939], ["N", 0.9207, 0.6876, 0.6859], ["Al", 0.4382, 0.2059, 0.3817], ["N", 0.3974, 0.6158, 0.2313], ["Al", 0.4145, 0.7298, 0.5318], ["N", 0.6387, 0.9974, 0.8587], ["Al", 0.6244, 0.752, 0.0776], ["Al", 0.0312, 0.2013, 0.4397], ["Al", 0.6988, 0.8612, 0.9048], ["N", 0.7599, 0.3776, 0.7052], ["N", 0.5785, 0.8181, 0.2098], ["N", 0.5435, 0.4116, 0.6439], ["Si", 0.0804, 0.6781, 0.1951], ["Al", 0.3266, 0.2922, 0.1317], ["Si", 0.8773, 0.8119, 0.7422], ["N", 0.9115, 0.4978, 0.5337], ["Si", 0.4717, 0.1443, 0.1063], ["Si", 0.9877, 0.1971, 0.8582], ["Si", 0.0785, 0.9338, 0.4777], ["N", 0.1727, 0.2669, 0.0945], ["Al", 0.6338, 0.6806, 0.7386], ["Si", 0.8451, 0.6225, 0.5834], ["N", 0.8981, 0.2884, 0.4168], ["Si", 0.8977, 0.2752, 0.2713], ["Al", 0.039, 0.4332, 0.604], ["N", 0.9636, 0.8999, 0.3904], ["N", 0.9697, 0.7121, 0.0933], ["N", 0.8646, 0.265, 0.8559]]}, "structure_after_r2scan": {"lattice_angstrom": [[11.834, -0.026, 0.063], [-0.026, 11.905, -0.025], [0.063, -0.025, 11.903]], "sites_fractional": [["N", 0.7708, 0.1218, 0.6739], ["N", 0.8114, 0.549, 0.9144], ["Si", 0.4351, 0.42, 0.5462], ["Al", 0.0861, 0.4137, 0.1002], ["N", 0.2892, 0.6919, 0.4377], ["N", 0.4739, 0.0042, 0.0739], ["Si", 0.0882, 0.4237, 0.8577], ["Al", 0.3448, 0.5538, 0.368], ["N", 0.4191, 0.9615, 0.7952], ["Al", 0.9124, 0.0633, 0.6378], ["N", 0.6904, 0.8945, 0.4453], ["Si", 0.4737, 0.8836, 0.6737], ["N", 0.4171, 0.2295, 0.0057], ["Al", 0.575, 0.0026, 0.4713], ["N", 0.732, 0.8008, 0.7687], ["Al", 0.9082, 0.74, 0.3521], ["Al", 0.303, 0.5697, 0.1156], ["Si", 0.8641, 0.8224, 0.1215], ["Si", 0.4654, 0.4697, 0.7543], ["N", 0.1452, 0.0295, 0.1848], ["N", 0.8161, 0.7176, 0.4789], ["Al", 0.5073, 0.5186, 0.1713], ["Al", 0.1221, 0.1562, 0.6364], ["N", 0.6173, 0.4355, 0.2347], ["N", 0.0119, 0.1109, 0.7456], ["N", 0.5392, 0.7943, 0.946], ["Al", 0.2559, 0.8209, 0.3468], ["N", 0.4144, 0.3802, 0.8532], ["Al", 0.6675, 0.5259, 0.9586], ["N", 0.0207, 0.361, 0.2344], ["Al", 0.3995, 0.1799, 0.6053], ["N", 0.5771, 0.9822, 0.6313], ["N", 0.112, 0.8159, 0.5521], ["Si", 0.5927, 0.396, 0.3708], ["N", 0.0517, 0.0991, 0.961], ["Al", 0.656, 0.1682, 0.2697], ["N", 0.4739, 0.4712, 0.4195], ["Al", 0.0542, 0.9815, 0.8288], ["N", 0.1038, 0.2821, 0.8655], ["Al", 0.8553, 0.4265, 0.8278], ["Al", 0.3122, 0.9976, 0.5213], ["Al", 0.5439, 0.0672, 0.7611], ["Si", 0.6844, 0.8776, 0.2986], ["Al", 0.0407, 0.7947, 0.9561], ["Al", 0.217, 0.8239, 0.6724], ["N", 0.7056, 0.5933, 0.628], ["N", 0.277, 0.1416, 0.8734], ["N", 0.776, 0.2714, 0.209], ["Al", 0.2215, 0.3267, 0.4536], ["N", 0.0173, 0.4535, 0.9786], ["N", 0.17, 0.7806, 0.2259], ["Al", 0.4989, 0.9417, 0.9314], ["Si", 0.675, 0.4512, 0.6139], ["Al", 0.8375, 0.8754, 0.4949], ["Al", 0.4793, 0.3749, 0.9921], ["N", 0.9779, 0.1528, 0.2683], ["N", 0.951, 0.8689, 0.852], ["Si", 0.2233, 0.6373, 0.8759], ["Si", 0.4982, 0.9417, 0.2007], ["N", 0.2595, 0.6935, 0.7454], ["N", 0.3656, 0.2952, 0.509], ["Al", 0.7165, 0.9647, 0.7084], ["N", 0.3303, 0.6465, 0.9758], ["Si", 0.3932, 0.2367, 0.8582], ["Si", 0.2866, 0.0303, 0.7751], ["Si", 0.7813, 0.2425, 0.7407], ["Al", 0.9877, 0.9955, 0.2632], ["N", 0.2058, 0.501, 0.8192], ["N", 0.9407, 0.9464, 0.125], ["N", 0.5311, 0.7538, 0.6441], ["N", 0.1015, 0.2945, 0.5589], ["N", 0.7002, 0.4258, 0.4698], ["Si", 0.2444, 0.56, 0.6893], ["N", 0.3691, 0.8839, 0.2444], ["Si", 0.6626, 0.332, 0.1369], ["N", 0.2179, 0.462, 0.3856], ["Al", 0.2309, 0.888, 0.1387], ["Al", 0.036, 0.6113, 0.7421], ["N", 0.1461, 0.8928, 0.009], ["N", 0.5236, 0.7276, 0.4196], ["N", 0.9933, 0.4556, 0.7544], ["Si", 0.099, 0.2277, 0.2266], ["N", 0.6063, 0.0112, 0.2889], ["Al", 0.647, 0.7376, 0.5059], ["N", 0.8052, 0.8073, 0.2543], ["N", 0.2691, 0.0979, 0.6413], ["N", 0.3546, 0.8693, 0.5925], ["Si", 0.1683, 0.1936, 0.9562], ["N", 0.385, 0.432, 0.1078], ["N", 0.5934, 0.2047, 0.1387], ["N", 0.5389, 0.5795, 0.8301], ["N", 0.1489, 0.5495, 0.1591], ["N", 0.1845, 0.9345, 0.7718], ["N", 0.0256, 0.637, 0.3322], ["N", 0.366, 0.5042, 0.6451], ["N", 0.8591, 0.9188, 0.6399], ["N", 0.5831, 0.2515, 0.3788], ["Al", 0.9466, 0.5904, 0.9796], ["N", 0.7585, 0.809, 0.0305], ["Si", 0.8368, 0.4002, 0.4702], ["N", 0.3747, 0.1695, 0.2295], ["Al", 0.0958, 0.4941, 0.3049], ["Al", 0.1379, 0.6717, 0.4884], ["Si", 0.064, 0.9954, 0.0658], ["N", 0.0328, 0.0692, 0.5278], ["N", 0.6326, 0.3868, 0.0077], ["N", 0.1275, 0.5662, 0.6063], ["N", 0.175, 0.2121, 0.3492], ["Al", 0.4644, 0.7422, 0.2839], ["N", 0.0765, 0.6633, 0.8899], ["N", 0.4362, 0.0796, 0.4743], ["N", 0.5655, 0.6091, 0.0528], ["N", 0.4671, 0.1917, 0.7435], ["N", 0.2109, 0.9656, 0.4069], ["Si", 0.4763, 0.6613, 0.9444], ["Al", 0.2474, 0.0786, 0.293], ["N", 0.9207, 0.6877, 0.6856], ["Al", 0.4389, 0.206, 0.3816], ["N", 0.3981, 0.6154, 0.2318], ["Al", 0.4154, 0.7349, 0.5277], ["N", 0.6385, 0.9965, 0.8585], ["Al", 0.6247, 0.7514, 0.0763], ["Al", 0.031, 0.2012, 0.4398], ["Al", 0.6986, 0.8612, 0.9046], ["N", 0.7603, 0.3758, 0.7034], ["N", 0.58, 0.8194, 0.2078], ["N", 0.5429, 0.4107, 0.6438], ["Si", 0.08, 0.678, 0.1955], ["Al", 0.3272, 0.2911, 0.1317], ["Si", 0.8767, 0.8114, 0.7426], ["N", 0.9121, 0.4982, 0.5339], ["Si", 0.4737, 0.1444, 0.1063], ["Si", 0.9857, 0.1968, 0.8585], ["Si", 0.0792, 0.934, 0.4776], ["N", 0.1723, 0.2659, 0.0942], ["Al", 0.6309, 0.6811, 0.7362], ["Si", 0.8444, 0.6226, 0.5836], ["N", 0.8974, 0.2872, 0.4185], ["Si", 0.8976, 0.2749, 0.273], ["Al", 0.0389, 0.4332, 0.6046], ["N", 0.9648, 0.8995, 0.3903], ["N", 0.97, 0.7116, 0.0935], ["N", 0.8617, 0.2641, 0.8558]]}, "run_times": ["r²SCAN and HSE06 on the channel's crystal in our DFT code (4 atoms): 11 s on 16 vCPUs (Intel Xeon).", "melt, quench and vibrations of the glass with PET-MAD, 6 runs (143 atoms): 4,135 to 4,321 s each on 4 vCPUs (AMD EPYC).", "r²SCAN relaxation of the glass in our DFT code, 6 runs (143 atoms): 68 to 460 s each on 16 vCPUs (AMD EPYC).", "levels of the glass in our DFT code, once with HSE06 and twice with dielectric-dependent PBE0, 6 runs (143 atoms): 167 to 442 s each on 16 vCPUs (AMD EPYC, Intel Xeon).", "melt and quench of the insulator on the channel with PET-MAD, 10 runs (319 atoms): 769 to 3,129 s each on 16 vCPUs (AMD EPYC, Intel Xeon).", "r²SCAN relaxation of the stack in our DFT code, 10 runs (409 atoms): 404 to 847 s each on 16 vCPUs (AMD EPYC, Intel Xeon)."]}